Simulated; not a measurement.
{"formula": "ScV6Sn4", "space_group": "R-3m", "property": "orbital make-up of the electronic states", "method": {"name": "r²SCAN, with Löwdin's projections of the states", "program": "our DFT code", "known_error": "In our tests on 61 crystals, our DFT code and VASP agreed within 0.05 eV on a centre and 1 point on a share nine times in ten, but another choice of orbitals often changes a share by 10 to 60% of itself, and typically moves a centre by 0.1 eV, or by 0.3 for an early metal's d and 0.7 for a metal's p."}, "notes": ["Our DFT code projects the states on free atoms' orbitals, made orthogonal by Löwdin's method, and our own script averages over energy, so counts and shares are approximate.", "A shell's centre is the mean energy of the middle 80% of its filled states, over all its element's atoms, and its marks are the means around their 10% and 90% points. Its count includes its share of the bonds, so a formally empty shell has one too.", "Energies are from the Fermi level, and states are counted down to −17 eV. A shell may have gaps between its marks, so its centre is a mean and needn't be a level. Weight in a distant band can pull a mark far out, and the centre too.", "Densities of states are of both spins, and are converged to about 5%, except beside narrow peaks and in dips. Those at the Fermi level are averaged over about 0.1 eV, so beside a steep edge they take in its tail.", "The rest of the states lies in shells that aren't named, such as most elements' outer s, or in no orbital, as between the atoms. Most metals' empty p shells aren't projected on, so their neighbours' counts and shares take in part of that weight.", "The d shell of Sc is wide enough to take in part of the neighbours' states, so its weight in the filled states and at the Fermi level can be too high.", "These states are calculated without spin–orbit coupling, which would split Sn 5p.", "The remaining notes are on the crystal's structure and ground state.", "r²SCAN can give a metal moments that are too large, or that the real one lacks, and can choose the wrong order."], "caution": "The crystal's structure or ground state is in some doubt; see the notes after the results.", "structure": {"cell": {"a": 5.529, "c": 21.794}, "sites": [["Sc", "3a", 0, 0, 0], ["V", "18h", 0.1524, 0.8476, 0.4399], ["Sn", "6c", 0, 0, 0.1284], ["Sn", "6c", 0, 0, 0.3295]], "relaxed_in": "r²SCAN", "starting_structure": "a calculated one from the Open Quantum Materials Database"}, "values": {"filled_shells": {"Sc 3d": {"electrons_per_atom": 2.0, "centre_eV": -1.83, "lower_mark_eV": -5.8, "upper_mark_eV": -0.5}, "V 3d": {"electrons_per_atom": 4.0, "centre_eV": -1.55, "lower_mark_eV": -3.5, "upper_mark_eV": -0.5}, "Sn 5s": {"electrons_per_atom": 1.4, "centre_eV": -8.11, "lower_mark_eV": -9.8, "upper_mark_eV": -4.4}, "Sn 5p": {"electrons_per_atom": 3.1, "centre_eV": -3.14, "lower_mark_eV": -5.9, "upper_mark_eV": -1.2}}, "states_at_the_fermi_level_per_eV_per_atom": 0.45, "mean_states_per_eV_per_atom_in_ranges_from_the_fermi_level": {"−1.5 to 0 eV": 1.01, "−0.3 to 0 eV": 0.51, "0 to 0.3 eV": 0.41, "0 to 1.5 eV": 0.95}, "shares_at_the_fermi_level_percent": {"V 3d": 80, "Sn 5p": 8, "Sc 3d": 6, "Sn 5s": 1, "the rest": 5}, "states_at_the_fermi_level_per_eV_per_atom_of_its_element": {"Sc 3d": 0.29, "V 3d": 0.66, "Sn 5s": 0.008, "Sn 5p": 0.1}}, "ground_state": {"method": "r²SCAN", "program": "our DFT code", "energy_above_hull_meV_per_atom": 31, "magnetic_order": "antiferromagnetic"}, "notes_on_the_results": {"notes": ["Within 1.5 eV of the Fermi level the density of states, per eV and atom and averaged over about 0.1 eV, is highest (1.73) at the upper end of that range. Within 1.5 eV of the Fermi level it is lowest (0.39) at +0.15 eV.", "The remaining notes are on the crystal's structure and ground state.", "In its magnetic order, a distortion strains the crystal by up to 1.1% and shifts atoms by up to 0.08 Å, which is averaged out in the structure that is given."]}, "run_times": {"this_property": ["Our DFT code, r²SCAN single point with density of states (11 atoms, 320 k-points, 1,764-point k-mesh for the density of states, spin-polarised): 2.9 min on 16 vCPUs (AMD EPYC)."]}}